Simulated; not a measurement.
{"formula": "La3MgIn2", "space_group": "P4/mmm", "property": "electric field gradients and quadrupole couplings", "method": {"name": "r²SCAN", "program": "dft", "known_error": "In our tests on 74 crystals, none a known magnet or with a U, 83 quadrupole couplings lay typically 10% from the measured ones, but small ones can be far off, and in four salts with nearly degenerate d orbitals Fe's Mössbauer splittings were mostly 1.6 to 3 times too large."}, "notes": ["The gradients are for atoms at rest. Vzz is the tensor's principal value of largest size. A coupling is the size of eQVzz/h, for the isotope's tabulated quadrupole moment Q (Stone, IAEA, INDC(NDS)-0833, 2021). A site's number counts its element's sites in the structure's order.", "Spin–orbit coupling is left out, which can move the gradients at and beside In. In our tests it moved some heavy elements' by next to nothing, and Bi's in Bi₂Se₃ by over half.", "The gradients are those of the magnetic state, whose order, uneven filling of the orbitals or slight distortion can give a site a gradient or an asymmetry that the structure's symmetry forbids. Where it makes a site's atoms differ, the largest is given. An NQR line leaves out the hyperfine field of that order, which would split it."], "caution": "Some of these results are doubtful; see the notes after them.", "values": {"sites": {"La1": {"Vzz_1e21_V_per_m2": -2.78, "asymmetry": 0.0, "isotope": "139La", "quadrupole_coupling_size_MHz": 13.8, "highest_NQR_line_MHz": 2.96}, "La2": {"Vzz_1e21_V_per_m2": -0.98, "asymmetry": 0.0, "isotope": "139La", "quadrupole_coupling_size_MHz": 4.86, "highest_NQR_line_MHz": 1.04}, "Mg": {"Vzz_1e21_V_per_m2": 0.85, "asymmetry": 0.0, "isotope": "25Mg", "quadrupole_coupling_size_MHz": 4.08, "highest_NQR_line_MHz": 1.22}, "In": {"Vzz_1e21_V_per_m2": -5.98, "asymmetry": 0.0, "Vzz_axis": "along c", "isotope": "115In", "quadrupole_coupling_size_MHz": 112, "highest_NQR_line_MHz": 18.6}}}, "structure": {"cell": {"a": 3.936, "c": 12.13}, "sites": [["La", "1a", 0, 0, 0], ["La", "2g", 0, 0, 0.3312], ["Mg", "1d", 0.5, 0.5, 0.5], ["In", "2h", 0.5, 0.5, 0.1712]], "relaxed_in": "r²SCAN", "starting_structure": "a calculated one from the Alexandria database"}, "ground_state": {"method": "r²SCAN", "program": "dft", "energy_above_hull_meV_per_atom": 51, "magnetic_order": "ferromagnetic", "kind_of_order_is_decided_in_this_method": false}, "notes_on_the_results": {"notes": ["By Löwdin's projections, In's p orbital along the axis of Vzz holds 0.84 electrons, and the two across it 0.71 each on average. These counts move charge from anions to cations, so they compare only between sites with like neighbours, and to about 0.03 electron. In our tests an imbalance of under 0.2 electron followed the gradient poorly.", "At La1, La2 and Mg, a coarser mesh of k-points may change the gradient by up to a quarter, or by 0.04 × 10²¹ V/m² where it is small.", "The remaining notes are on the crystal's structure and ground state.", "Another structure of this formula, one from Alexandria in space group P-3m1, lies 23 meV per atom below the crystal.", "The magnetic order is undecided, since the lowest states are too close to rank with confidence. DFT often gives a metal weak moments that the real one lacks, so this one's may not be real."]}, "run_times": {"this_property": ["r²SCAN single point with electric field gradients, 2 runs (6 atoms, spin-polarised): 28 s (1,014 k-points) and 58 s (2,250 k-points) on 16 vCPUs (Intel Xeon).", "r²SCAN single point (6 atoms, 486 k-points, spin-polarised): 91 s on 4 vCPUs (Intel Xeon).", "Together these used 29 vCPU-minutes."]}}